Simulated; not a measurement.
{"formula": "Zr2Ti2In3", "space_group": "Cmmm", "property": "orbital make-up of the electronic states", "method": {"name": "r²SCAN, with Löwdin's projections of the states", "program": "our DFT code", "known_error": "In our tests on 61 crystals, our DFT code and VASP agreed within 0.05 eV on a centre and 1 point on a share nine times in ten, but another choice of orbitals often changes a share by 10 to 60% of itself, and typically moves a centre by 0.1 eV, or by 0.3 for an early metal's d and 0.7 for a metal's p."}, "notes": ["Our DFT code projects the states on free atoms' orbitals, made orthogonal by Löwdin's method, and our own script averages over energy, so counts and shares are approximate.", "A shell's centre is the mean energy of the middle 80% of its filled states, over all its element's atoms, and its marks are the means around their 10% and 90% points. Its count includes its share of the bonds, so a formally empty shell has one too.", "Energies are from the Fermi level, and states are counted down to −17 eV. A shell may have gaps between its marks, so its centre is a mean and needn't be a level. Weight in a distant band can pull a mark far out, and the centre too.", "Densities of states are of both spins, and are converged to about 5%, except beside narrow peaks and in dips. Those at the Fermi level are averaged over about 0.1 eV, so beside a steep edge they take in its tail.", "The rest of the states lies in shells that aren't named, such as most elements' outer s, or in no orbital, as between the atoms. Most metals' empty p shells aren't projected on, so their neighbours' counts and shares take in part of that weight.", "These states are calculated without spin–orbit coupling, which would split In 5p.", "The remaining notes are on the crystal's structure and ground state.", "r²SCAN can give a metal moments that are too large, or that the real one lacks, and can choose the wrong order."], "values": {"filled_shells": {"Zr 4d": {"electrons_per_atom": 3.1, "centre_eV": -1.63, "lower_mark_eV": -4.6, "upper_mark_eV": -0.3}, "Ti 3d": {"electrons_per_atom": 2.9, "centre_eV": -1.56, "lower_mark_eV": -3.5, "upper_mark_eV": -0.5}, "In 5s": {"electrons_per_atom": 1.1, "centre_eV": -6.33, "lower_mark_eV": -8.3, "upper_mark_eV": -3.1}, "In 5p": {"electrons_per_atom": 2.4, "centre_eV": -2.91, "lower_mark_eV": -6.4, "upper_mark_eV": -1.1}}, "states_at_the_fermi_level_per_eV_per_atom": 0.5, "mean_states_per_eV_per_atom_in_ranges_from_the_fermi_level": {"−1.5 to 0 eV": 0.74, "−0.3 to 0 eV": 0.44, "0 to 0.3 eV": 0.56, "0 to 1.5 eV": 0.81}, "shares_at_the_fermi_level_percent": {"Zr 4d": 46, "Ti 3d": 35, "In 5p": 12, "In 5s": 1, "the rest": 6}, "states_at_the_fermi_level_per_eV_per_atom_of_its_element": {"Zr 4d": 0.82, "Ti 3d": 0.62, "In 5s": 0.009, "In 5p": 0.14}}, "structure": {"cell": {"a": 4.595, "b": 20.77, "c": 3.03}, "sites": [["Zr", "4i", 0, 0.0737, 0], ["Ti", "4i", 0, 0.214, 0], ["In", "2c", 0.5, 0, 0.5], ["In", "4j", 0, 0.3445, 0.5]], "relaxed_in": "r²SCAN", "starting_structure": "a calculated one from the Alexandria database"}, "ground_state": {"method": "r²SCAN", "program": "our DFT code", "energy_above_hull_meV_per_atom": 52, "magnetic_order": "antiferromagnetic"}, "notes_on_the_results": {"notes": ["Within 1.5 eV of the Fermi level the density of states, per eV and atom and averaged over about 0.1 eV, is highest (1.13) at +1.05 eV. Within 1.5 eV of the Fermi level it is lowest (0.42) at −0.15 eV."]}, "run_times": {"this_property": ["Our DFT code, r²SCAN single point with density of states (14 atoms, 288 k-points, 1,232-point k-mesh for the density of states, spin-polarised): 58 s on 16 vCPUs (AMD EPYC)."]}}